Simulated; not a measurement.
{"material": "amorphous SiO₂/largely crystalline HfO₂ with an oxide layer of 50% Po and 50% Zr", "family": "dipole layers between amorphous silica and largely crystalline hafnia", "design": {"dopant": "Zr", "codopant": "Po", "share": 50}, "added_cations_1e14_per_cm2": {"Po": 3.63, "Zr": 3.63}, "method": "Learned potentials made this structure. NEP89 quenched the two films, and PET-MAD relaxed them, and then, with every mass set to 25 u, melted the middle of the stack at 5000 K, held it at 3200 K for 4.5 ps, cooled it to 1400 K in 9 ps and then to 100 K, and relaxed it. r²SCAN at 500 eV (PAW, Γ point, dipole correction) then relaxed it for up to 12 steps, towards 0.12 eV/Å. Atoms tagged 0 stayed where the potentials put them, and those tagged 2 moved as one body. The undoped stacks' and crystalline oxides' values were calculated beforehand in the DFT code, with the same PAW files. A threshold shift is the vacuum step of a blank, which is the same stack with a layer of HfO₂, less this stack's.", "check_against_measurements": "This method missed its check: for six elements, differences between mean shifts were 0.32 V off, where 0.25 was allowed and predicting no change gives 0.44. That supports a large change's direction, and not its size. The other quantities are unchecked. No measured shift was compared for Po. No measured shift was compared for Zr.", "limits": "There is no silicon channel, gate metal or fixed charge, and the layer was put at the interface by hand. The potentials have no explicit long-range electrostatics. PET-MAD's energies favour large dipoles more than r²SCAN's do, so it probably exaggerates differences between layers. The slab's free faces can set its gap. The melt's height is fixed by an assumed volume for each oxide, which the added thickness mostly repeats.", "note": "This is one small glass. Its step scatters from glass to glass by 0.6 to 1.2 V, depending on the layer, so only the mean of many is a prediction. A state's shares are as the DFT code divides it among the atoms, and another division would give other shares.", "zero_of_the_shifts": "The blank only adds HfO₂ to HfO₂, which should shift nothing, yet its vacuum step lies 0.26 ± 0.05 V from that of the stack with no layer, for an unknown cause. So the zero of these shifts is unsure by about that much, and those from the blank were mostly more negative than the measured ones.", "threshold_shift_of_all_cells_V": {"mean": -0.656, "standard_error": 0.065, "cells": 125, "mean_from_the_stack_with_no_layer": -0.385}, "r2SCAN": {"vacuum_step_hafnia_less_silica_eV": -1.582, "slab_gap_eV": 2.863, "highest_filled_state_shares": {"O": 0.87, "Si": 0.0, "Hf": 0.04, "Po": 0.09, "Zr": 0.01}, "lowest_empty_state_shares": {"O": 0.44, "Si": 0.01, "Hf": 0.02, "Po": 0.51, "Zr": 0.03}, "threshold_shift_V": -0.093, "largest_force_left_eV_per_angstrom": 0.08, "dopants": {"Po": {"effective_coordination_number": 3.91, "oxygen_bond_angstrom": 2.087, "share_of_its_oxygens_on_Si": 0.25, "share_of_its_oxygens_on_Hf": 0.56}, "Zr": {"effective_coordination_number": 5.86, "oxygen_bond_angstrom": 2.103, "share_of_its_oxygens_on_Si": 0.22, "share_of_its_oxygens_on_Hf": 0.7}}, "Si_O_Si_bridges": 43, "oxygens_on_one_Si": 10, "O_O_bonds": 0}, "structure_from_the_learned_potentials": {"cell_angstrom": [10.5, 10.5, 30.0], "elements": "O O O Si O O O Si Si Si O O O O Si O O O O O O O O O O Si Si O O O Si Si O Si O O Si O O O Si Si Si O Si O O Si O O O O O O O O Si O Si O O Si Si O Si O Si Si O Si O O O Hf O O Hf O O Hf O O O Hf O O Hf Hf Hf O O Hf Hf O O O Hf Hf O O O O O O O Hf O Hf Hf Hf O O O O O O O Hf O O Hf O O Hf O Hf O O O Hf Hf O Hf O O O O O O O O Hf Hf O O O Po Zr Zr Zr Po O O O Zr O O O O O O Po O O O O Po O", "tags": "100111011010110110000010100110101110001000001010011100100010110000110111221221111112122221112211212222122111121212221111221121111111212112222121111111111111111111111111", "positions_angstrom": [[4.847, 0.976, 18.546], [8.244, 7.063, 5.412], [1.873, 1.411, 7.232], [1.876, 6.798, 14.568], [4.352, 6.008, 16.708], [2.389, 6.413, 10.449], [1.326, 9.439, 7.501], [8.237, 6.03, 11.5], [9.956, 2.725, 9.834], [7.905, 9.722, 8.708], [9.09, 7.373, 11.874], [9.821, 8.393, 6.691], [0.348, 9.653, 11.552], [3.125, 3.564, 10.831], [4.308, 3.884, 6.621], [2.444, 0.953, 11.726], [5.722, 0.673, 11.602], [9.495, 9.501, 9.038], [7.973, 9.884, 5.497], [5.726, 4.216, 5.898], [7.394, 2.097, 5.765], [3.8, 10.243, 7.726], [1.796, 3.062, 13.143], [7.485, 3.846, 7.814], [7.746, 5.861, 9.909], [7.238, 3.66, 6.201], [0.405, 1.994, 6.981], [0.767, 2.709, 10.727], [7.209, 2.512, 12.596], [1.698, 5.361, 7.968], [5.808, 7.243, 12.776], [2.68, 9.256, 8.348], [4.695, 2.461, 13.156], [1.908, 9.958, 11.345], [8.831, 1.869, 10.636], [7.784, 0.582, 7.827], [1.443, 4.853, 6.437], [3.001, 4.612, 5.926], [1.866, 7.784, 18.552], [8.394, 4.509, 5.423], [8.338, 4.94, 8.672], [3.43, 1.327, 7.621], [1.965, 6.646, 8.907], [0.536, 7.417, 8.964], [6.825, 10.006, 11.592], [4.382, 4.26, 8.225], [9.501, 4.209, 9.511], [0.031, 8.687, 8.093], [7.431, 8.528, 7.669], [2.342, 9.784, 9.806], [0.638, 10.192, 13.93], [6.386, 8.727, 12.411], [0.649, 3.451, 6.344], [0.347, 5.81, 5.634], [7.076, 9.658, 10.055], [4.195, 2.248, 6.534], [9.213, 5.822, 5.949], [9.158, 5.789, 7.576], [5.75, 2.276, 11.927], [9.852, 1.128, 6.101], [6.896, 6.12, 12.413], [2.094, 2.55, 11.642], [8.248, 0.815, 6.273], [3.086, 7.684, 8.288], [8.273, 8.459, 6.254], [10.147, 2.132, 8.376], [2.964, 7.134, 11.793], [4.224, 3.341, 9.642], [3.798, 1.894, 9.093], [8.575, 1.729, 12.223], [2.731, 8.725, 12.046], [4.55, 6.892, 11.824], [9.193, 1.074, 22.312], [5.27, 9.911, 23.013], [4.201, 2.872, 15.883], [3.996, 2.768, 24.21], [5.469, 6.232, 22.7], [7.874, 9.682, 20.428], [9.561, 7.962, 21.912], [8.4, 4.631, 16.849], [2.361, 2.583, 20.22], [9.724, 6.034, 20.24], [10.39, 10.114, 20.356], [2.889, 7.794, 23.956], [9.757, 8.326, 18.458], [1.101, 4.444, 22.517], [5.363, 2.698, 22.67], [7.823, 1.032, 23.848], [0.432, 6.441, 22.5], [7.085, 6.062, 16.718], [7.609, 2.483, 20.192], [3.543, 0.842, 20.107], [2.649, 4.447, 23.819], [3.45, 9.749, 24.405], [9.076, 4.034, 22.131], [7.243, 6.964, 21.643], [0.031, 2.643, 22.777], [8.81, 4.116, 20.146], [6.068, 8.18, 23.502], [6.918, 6.019, 24.197], [3.855, 4.352, 22.174], [6.383, 4.417, 22.293], [3.375, 0.263, 14.839], [8.783, 9.553, 23.81], [1.195, 8.389, 23.047], [9.894, 8.103, 16.267], [10.17, 0.965, 18.277], [4.556, 7.885, 15.969], [8.443, 7.816, 20.095], [8.044, 7.653, 23.371], [4.912, 2.652, 20.529], [9.192, 2.702, 24.329], [10.22, 2.544, 20.471], [1.518, 2.777, 24.382], [1.619, 6.203, 24.261], [1.173, 0.786, 22.842], [2.368, 9.625, 20.329], [3.375, 7.848, 20.138], [8.765, 8.829, 14.884], [7.428, 0.847, 18.292], [10.28, 9.882, 22.248], [3.923, 7.822, 22.298], [1.8, 6.589, 20.832], [8.794, 0.888, 19.804], [6.207, 0.089, 24.588], [3.594, 4.234, 20.152], [4.857, 9.609, 20.541], [2.218, 0.789, 18.442], [5.482, 9.646, 16.432], [0.64, 6.211, 18.776], [5.753, 6.004, 18.257], [6.969, 7.467, 18.923], [7.955, 4.345, 23.695], [1.963, 5.432, 15.425], [6.486, 0.97, 22.283], [4.5, 7.974, 18.276], [4.628, 6.092, 20.239], [6.717, 2.784, 24.178], [9.348, 6.078, 23.707], [3.873, 0.972, 22.334], [4.074, 6.06, 24.219], [0.992, 9.696, 18.724], [2.748, 1.168, 23.981], [7.207, 4.689, 19.019], [2.242, 6.387, 13.04], [9.128, 4.14, 15.105], [1.412, 0.697, 15.394], [0.94, 2.522, 18.653], [9.768, 8.84, 13.075], [6.263, 2.608, 18.63], [5.069, 1.397, 14.943], [9.039, 4.7, 12.017], [5.423, 7.322, 14.322], [8.217, 0.071, 12.382], [3.076, 4.321, 16.705], [9.845, 4.044, 18.38], [7.076, 3.13, 16.9], [0.821, 9.542, 16.596], [10.076, 6.223, 17.011], [9.739, 2.231, 13.205], [1.581, 2.97, 16.803], [5.996, 9.668, 18.531], [4.627, 4.067, 18.367], [2.096, 4.781, 18.658], [2.766, 7.963, 15.23], [0.341, 7.406, 14.499], [10.39, 4.199, 13.526], [5.576, 3.169, 10.573]]}, "structure_after_r2SCAN": {"cell_angstrom": [10.5, 10.5, 30.0], "elements": "O O O Si O O O Si Si Si O O O O Si O O O O O O O O O O Si Si O O O Si Si O Si O O Si O O O Si Si Si O Si O O Si O O O O O O O O Si O Si O O Si Si O Si O Si Si O Si O O O Hf O O Hf O O Hf O O O Hf O O Hf Hf Hf O O Hf Hf O O O Hf Hf O O O O O O O Hf O Hf Hf Hf O O O O O O O Hf O O Hf O O Hf O Hf O O O Hf Hf O Hf O O O O O O O O Hf Hf O O O Po Zr Zr Zr Po O O O Zr O O O O O O Po O O O O Po O", "tags": "100111011010110110000010100110101110001000001010011100100010110000110111221221111112122221112211212222122111121212221111221121111111212112222121111111111111111111111111", "positions_angstrom": [[4.642, 1.332, 18.34], [8.244, 7.063, 5.412], [1.873, 1.411, 7.232], [1.651, 7.02, 14.447], [4.118, 6.338, 16.573], [2.384, 6.385, 10.431], [1.326, 9.439, 7.501], [8.133, 6.123, 11.46], [9.928, 2.737, 9.829], [7.905, 9.722, 8.708], [8.932, 7.501, 11.765], [9.821, 8.393, 6.691], [0.385, 9.534, 11.483], [3.045, 3.538, 10.825], [4.308, 3.884, 6.621], [2.394, 0.941, 11.746], [5.634, 0.747, 11.53], [9.495, 9.501, 9.038], [7.973, 9.884, 5.497], [5.726, 4.216, 5.898], [7.394, 2.097, 5.765], [3.8, 10.243, 7.726], [1.69, 2.984, 13.208], [7.485, 3.846, 7.814], [7.682, 5.858, 9.878], [7.238, 3.66, 6.201], [0.405, 1.994, 6.981], [0.687, 2.711, 10.799], [7.095, 2.584, 12.585], [1.698, 5.361, 7.968], [5.714, 7.299, 12.768], [2.68, 9.256, 8.348], [4.552, 2.521, 13.068], [1.923, 9.942, 11.319], [8.759, 1.942, 10.635], [7.784, 0.582, 7.827], [1.443, 4.853, 6.437], [3.001, 4.612, 5.926], [1.648, 8.137, 18.341], [8.394, 4.509, 5.423], [8.338, 4.94, 8.672], [3.43, 1.327, 7.621], [1.965, 6.646, 8.907], [0.536, 7.417, 8.964], [6.713, 10.066, 11.535], [4.382, 4.26, 8.225], [9.516, 4.236, 9.512], [0.031, 8.687, 8.093], [7.431, 8.528, 7.669], [2.359, 9.835, 9.783], [0.39, 10.411, 13.779], [6.232, 8.774, 12.3], [0.649, 3.451, 6.344], [0.347, 5.81, 5.634], [7.032, 9.697, 10.021], [4.195, 2.248, 6.534], [9.213, 5.822, 5.949], [9.158, 5.789, 7.576], [5.65, 2.341, 11.89], [9.852, 1.128, 6.101], [6.83, 6.192, 12.43], [2.038, 2.533, 11.684], [8.248, 0.815, 6.273], [3.086, 7.684, 8.288], [8.273, 8.459, 6.254], [10.147, 2.132, 8.376], [2.904, 7.135, 11.772], [4.168, 3.357, 9.635], [3.798, 1.894, 9.093], [8.461, 1.809, 12.214], [2.815, 8.744, 11.984], [4.458, 6.781, 11.893], [8.97, 1.436, 22.124], [5.047, 10.272, 22.824], [4.065, 3.214, 15.725], [3.773, 3.13, 24.022], [5.246, 6.593, 22.512], [7.67, 10.032, 20.25], [9.34, 8.324, 21.719], [8.202, 4.983, 16.706], [2.162, 2.937, 20.061], [9.501, 6.389, 20.046], [10.198, 10.49, 20.176], [2.666, 8.155, 23.768], [9.519, 8.744, 18.282], [0.878, 4.806, 22.329], [5.14, 3.059, 22.482], [7.6, 1.393, 23.66], [0.208, 6.802, 22.312], [6.865, 6.395, 16.555], [7.405, 2.84, 20.006], [3.346, 1.199, 19.912], [2.426, 4.808, 23.631], [3.227, 10.11, 24.217], [8.86, 4.406, 21.948], [7.019, 7.327, 21.447], [-0.192, 3.004, 22.589], [8.607, 4.466, 19.971], [5.845, 8.541, 23.314], [6.695, 6.38, 24.009], [3.632, 4.713, 21.986], [6.16, 4.778, 22.105], [3.101, 0.574, 14.862], [8.56, 9.914, 23.622], [0.972, 8.75, 22.859], [9.716, 8.451, 16.145], [9.963, 1.337, 18.096], [4.32, 8.2, 15.824], [8.233, 8.169, 19.909], [7.821, 8.014, 23.183], [4.713, 3.005, 20.348], [8.969, 3.062, 24.141], [10.02, 2.91, 20.307], [1.295, 3.138, 24.194], [1.396, 6.564, 24.073], [0.95, 1.147, 22.653], [2.172, 9.967, 20.135], [3.177, 8.212, 19.947], [8.554, 9.064, 14.766], [7.222, 1.166, 18.133], [10.057, 10.243, 22.06], [3.7, 8.183, 22.11], [1.572, 6.94, 20.613], [8.587, 1.241, 19.624], [5.984, 0.45, 24.4], [3.396, 4.576, 19.981], [4.663, 9.961, 20.342], [2.017, 1.151, 18.295], [5.274, 9.965, 16.238], [0.479, 6.546, 18.637], [5.552, 6.348, 18.091], [6.74, 7.866, 18.724], [7.732, 4.706, 23.507], [1.703, 5.684, 15.339], [6.263, 1.331, 22.095], [4.282, 8.329, 18.094], [4.418, 6.445, 20.057], [6.494, 3.145, 23.99], [9.125, 6.439, 23.519], [3.65, 1.333, 22.146], [3.851, 6.421, 24.031], [0.785, 10.067, 18.533], [2.525, 1.529, 23.792], [7.014, 5.05, 18.835], [1.989, 6.489, 12.946], [9.032, 4.453, 14.995], [1.127, 1.09, 15.116], [0.743, 2.87, 18.495], [9.614, 8.981, 12.959], [6.065, 2.941, 18.45], [4.838, 1.619, 14.928], [8.991, 4.837, 11.988], [5.304, 7.501, 14.293], [8.1, 0.148, 12.325], [2.905, 4.606, 16.567], [9.631, 4.36, 18.207], [6.903, 3.459, 16.738], [0.618, 9.944, 16.409], [9.847, 6.576, 16.915], [9.58, 2.341, 13.242], [1.405, 3.25, 16.625], [5.799, 9.998, 18.372], [4.432, 4.406, 18.198], [1.887, 5.082, 18.493], [2.566, 8.217, 15.001], [0.129, 7.629, 14.376], [10.279, 4.308, 13.468], [5.52, 3.255, 10.554]]}, "run_times": ["melt and quench of 2 cells with the learned potential PET-MAD, 64 runs (168 atoms): 2,238 to 5,325 s each on 4 vCPUs (AMD EPYC, Intel Xeon).", "r²SCAN relaxation, 127 runs (168 atoms): 553 to 5,381 s each on 16 vCPUs (AMD EPYC, Intel Xeon).", "HSE06 single point, 4 runs (168 atoms): 785 to 1,457 s each on 16 vCPUs (AMD EPYC, Intel Xeon)."]}